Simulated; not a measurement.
{"formula": "C17H9Cl2NO3Zn", "space_group": "P-1", "property": "spin–orbit splittings at the band edges", "method": {"name": "r²SCAN with spin–orbit coupling", "program": "dft", "known_error": "In our tests on 11 semiconductors with no atom heavier than tellurium, r²SCAN's split-off energies were typically 5% under the measured ones (in Carrier and Wei, arXiv:cond-mat/0403409), while its gaps are usually too narrow, and its spin splittings have had only one test against measurement (Sakano et al., arXiv:1205.3005)."}, "notes": ["The bands, and so the gap, were made self-consistent with spin–orbit coupling, with no atom moved.", "The crystal has an inversion, which with time reversal keeps every level twofold, so no band's spins are split.", "Coordinates of k are in the reciprocal axes of the conventional cell."], "caution": "The crystal's structure or ground state is in some doubt; see the notes after the results.", "values": {"r²SCAN_gap_without_the_coupling_eV": 1.67, "r²SCAN_gap_with_the_coupling_eV": 1.67, "valence_top_at": "zone-boundary point k = (0.5, 0, −0.5)", "conduction_bottom_at": "near k = (0.04, 0.33, 0.04)", "valence_spin_splitting_meV": 0, "valence_spin_splitting_coefficient_α_eV_Å": 0, "conduction_spin_splitting_meV": 0, "conduction_spin_splitting_coefficient_α_eV_Å": 0}, "structure": {"cell": {"a": 8.064, "b": 9.239, "c": 9.807, "alpha": 99.24, "beta": 97.46, "gamma": 91.99}, "sites": [["N", "2i", 0.0567, 0.3407, 0.2059], ["H", "2i", 0.018, 0.1445, 0.6165], ["H", "2i", 0.1141, 0.5981, 0.9463], ["H", "2i", 0.1231, 0.3418, 0.8242], ["H", "2i", 0.2391, 0.9268, 0.8526], ["H", "2i", 0.4106, 0.9812, 0.7673], ["H", "2i", 0.3744, 0.8654, 0.2736], ["H", "2i", 0.3655, 0.6183, 0.1299], ["H", "2i", 0.4359, 0.0846, 0.4972], ["H", "2i", 0.4725, 0.5758, 0.7901], ["Zn", "2i", 0.1324, 0.1434, 0.0971], ["C", "2i", 0.0392, 0.5603, 0.846], ["C", "2i", 0.0433, 0.4177, 0.777], ["C", "2i", 0.0555, 0.7736, 0.4266], ["C", "2i", 0.0546, 0.628, 0.3528], ["C", "2i", 0.1563, 0.8034, 0.5513], ["C", "2i", 0.155, 0.5214, 0.4098], ["C", "2i", 0.1502, 0.3806, 0.3304], ["C", "2i", 0.2554, 0.6975, 0.6075], ["C", "2i", 0.2595, 0.5547, 0.5413], ["C", "2i", 0.2524, 0.2666, 0.3793], ["C", "2i", 0.2983, 0.9094, 0.758], ["C", "2i", 0.359, 0.4432, 0.5953], ["C", "2i", 0.3528, 0.3011, 0.5148], ["C", "2i", 0.4501, 0.7812, 0.3105], ["C", "2i", 0.4439, 0.6413, 0.2302], ["C", "2i", 0.4474, 0.1911, 0.5633], ["C", "2i", 0.4628, 0.4693, 0.7244], ["O", "2i", 0.1816, 0.932, 0.6403], ["O", "2i", 0.2515, 0.1444, 0.3032], ["O", "2i", 0.3414, 0.7593, 0.7298], ["Cl", "2i", 0.1073, 0.8836, 0.081], ["Cl", "2i", 0.3454, 0.2209, 0.9979]], "relaxed_in": "r²SCAN+rVV10", "starting_structure": "a measured one from the Crystallography Open Database"}, "ground_state": {"method": "r²SCAN+rVV10", "program": "dft", "energy_above_hull_meV_per_atom": 237, "magnetic_order": "none"}, "notes_on_the_results": {"notes": ["Without the coupling, neither edge is a threefold level that lies clear of the other bands, so no split-off energy is given.", "The remaining notes are on the crystal's structure and ground state.", "Its volume ends 5% smaller than in the measured structure from which it began. The calculation leaves out thermal and zero-point expansion.", "In our tests on crystals of molecules, so narrow a gap in r²SCAN+rVV10 was typically 25 to 40% narrower than HSE06's, which may itself be too narrow."]}, "run_times": {"this_property": ["r²SCAN single point, 2 runs (66 atoms): 10 s (18 k-points) and 18 s (60 k-points) on 16 vCPUs (AMD EPYC).", "r²SCAN single point with band energies, 3 runs (66 atoms, 18 k-points): from 11 s (bands at 15 k-points) to 29 s (bands at 95 k-points) on 16 vCPUs (AMD EPYC), summing to 60 s.", "r²SCAN+SOC single point with band energies (66 atoms, 18 k-points, with a search for the band edges over many further k-points): 25 s on 16 vCPUs (AMD EPYC).", "Together these used 30 vCPU-minutes."]}}